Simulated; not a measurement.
{"formula": "Ag3VSe4", "space_group": "Pmn2_1", "property": "relaxed structure and formation energy", "method": {"name": "r²SCAN+rVV10", "program": "dft"}, "notes": ["A learned potential took the relaxation's first steps, and DFT finished it. No distortion of lower symmetry was looked for, except any that an order of spins or orbitals brings, so the crystal may be unstable against one.", "The hull is built from a list of measured and predicted phases of these elements, in the same method. Most of those were relaxed by a learned potential and then loosely by DFT, which in a few left the potential's cell as it was.", "In our tests the cohesive energies of 22 transition metals missed by 0.4 eV per atom on average, and a compound carries its elements' errors in proportion.", "A label such as Ag1 counts that element's sites, in the structure's order.", "The formation energy is relative to fcc Ag, bcc V and trigonal Se.", "r²SCAN+rVV10 puts Cu's and Ag's filled d levels too high, so such a compound's gap is typically 0.6 to 1.1 eV too narrow, and can close."], "caution": "Some of these results are doubtful; see the notes after them.", "structure": {"cell": {"a": 7.985, "b": 7.068, "c": 7.009}, "sites": [["Ag", "2a", 0, 0.1456, 0], ["Ag", "4b", 0.2518, 0.3169, 0.489], ["V", "2a", 0, 0.8207, 0.5173], ["Se", "2a", 0, 0.1245, 0.6302], ["Se", "2a", 0, 0.8242, 0.1932], ["Se", "4b", 0.2367, 0.6658, 0.6216]], "relaxed_in": "r²SCAN+rVV10", "before_relaxation": {"source": "a calculated one from the Alexandria database", "space_group": "Pmn2_1", "cell": {"a": 8.195, "b": 7.219, "c": 7.025}, "sites": [["Ag", "2a", 0, 0.1501, 0], ["Ag", "4b", 0.2477, 0.3236, 0.4922], ["V", "2a", 0, 0.8229, 0.5102], ["Se", "2a", 0, 0.1233, 0.6243], ["Se", "2a", 0, 0.8235, 0.1827], ["Se", "4b", 0.2333, 0.6715, 0.6182]]}}, "values": {"formation_energy_eV_per_atom": -0.337, "energy_above_hull_meV_per_atom": 59, "cohesive_energy_eV_per_atom": 3.49, "band_gap_eV": 0.52, "gap_is_direct": false, "least_direct_gap_eV": 0.76, "density_g_per_cm3": 5.8, "volume_Å3_per_atom": 24.72, "magnetic_order": "none", "dimensions_of_bonding": 3, "is_polar": true, "nearest_neighbours_Å": {"V–Se": 2.27, "Ag–Se": 2.58}, "neighbours": {"Ag1": "4 Se (1 at 2.60, 2 at 2.63 and 1 at 2.64 Å) [AgSe₄ tetrahedron, angles 106 to 118°]", "Ag2": "4 Se (1 at 2.58, 1 at 2.62 and 2 at 2.64 Å) [AgSe₄ tetrahedron, angles 100 to 122°]", "V": "4 Se (1 at 2.27, 1 at 2.29 and 2 at 2.30 Å) [VSe₄ tetrahedron]", "Se1": "1 V at 2.29 Å and 3 Ag (1 at 2.60 and 2 at 2.62 Å)", "Se2": "1 V at 2.27 Å and 3 Ag at 2.64 Å", "Se3": "1 V at 2.30 Å and 3 Ag (1 at 2.58, 1 at 2.63 and 1 at 2.64 Å)"}, "shortest_distances_of_other_pairs_Å": {"Ag–Ag": 3.82, "Ag–V": 3.98}, "lowest_mixture_of_other_formulas": [{"formula": "Ag2Se", "space_group": "P2_12_12_1", "share_of_atoms": 0.45, "formation_energy_eV_per_atom": -0.125, "structure_is_from": "the Materials Project"}, {"formula": "V5Se8", "space_group": "C2/m", "share_of_atoms": 0.325, "formation_energy_eV_per_atom": -0.987, "structure_is_from": "the Materials Project"}, {"formula": "AgSe2", "space_group": "Pa-3", "share_of_atoms": 0.225, "formation_energy_eV_per_atom": -0.088, "structure_is_by_analogy": true}], "energy_above_that_mixture_meV_per_atom": 59}, "notes_on_the_results": {"notes": ["With a gap as narrow as this crystal's, r²SCAN+rVV10 can put the wrong valley lowest, as it does in Ge.", "Through its 4 Se, each Ag shares corners with 8 Ag (Ag–Se–Ag 93 to 113°) and 4 V. Through its 4 Se, V shares corners with 12 Ag.", "Another structure of this formula, one built by analogy with a form of Cu₃VSe₄, in space group P-43m, lies 7 meV per atom above the crystal.", "No lower state came from starting with parallel spins.", "The band gap is indirect, from the zone-boundary point k = (0, 0.5, 0) to the zone-boundary point k = (0.5, 0.5, 0.5). The least direct gap lies at the zone-boundary point k = (0, 0.5, 0). Here k is in the reciprocal axes of the conventional cell."], "on_the_method": {"known_error": "On compounds with a large volume per atom in our tests, it missed measured formation enthalpies by 0.06 eV per atom and volumes by 1.7% on average. Its competing phases and elements may have used any of our builds. Put on one zero, their energies agreed within 0.13 meV per atom in nine of ten, but about one magnetic run in fifty ended in another state."}}, "run_times": {"relaxation_and_ground_state": ["The learned potential PET-OMat, first guess at the structure, which DFT may not use (16 atoms): 9 s on 4 vCPUs (AMD EPYC).", "r²SCAN+rVV10 single point, 4 runs (16 atoms): from 37 s (36 k-points, spin-polarised) to 93 s (96 k-points) on 4 vCPUs, summing to 4.2 min.", "r²SCAN+rVV10 single point (16 atoms, 128 k-points): 32 s on 16 vCPUs (Intel Xeon).", "r²SCAN+rVV10 relaxation (16 atoms, 48 k-points, 6 steps): 20 s on 16 vCPUs (AMD EPYC).", "r²SCAN+rVV10 single point with band energies, 2 runs (16 atoms, 72 k-points): 18 s (bands at 35 k-points) and 22 s (bands at 94 k-points) on 16 vCPUs (AMD EPYC).", "Together these used 42 vCPU-minutes."]}}